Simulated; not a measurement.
{"formula": "Ir3Ge4", "space_group": "C2/m", "property": "plasma frequency and Fermi velocity", "method": {"name": "r²SCAN", "program": "The DFT code and BoltzTraP2 26.3.1", "known_error": "In our tests on 28 metals, its plasma frequencies missed the measured ones by 13% in the median and were mostly too high, most of all in the magnets Fe and FeSn, at 1.7 and 2.6 times the measured."}, "notes": ["BoltzTraP2 interpolated the bands from 437 irreducible k-points. The sums over the Fermi surface are at 300 K, without spin–orbit coupling. The plasma frequency is Drude's, unscreened. All electrons are taken to have one mean free path λ, which isn't calculated. Correlations that make electrons heavier are left out."], "values": {"plasma_frequency_eV": 4.28, "rms_fermi_velocity_1e5_m_per_s": 5.28, "resistivity_times_mean_free_path_1e-16_ohm_m2": 15.5, "lowest_plasma_frequency_eV": 2.88, "highest_plasma_frequency_eV": 5.85, "resistivity_times_mean_free_path_along_best_axis_1e-16_ohm_m2": 9.35, "resistivity_times_mean_free_path_along_worst_axis_1e-16_ohm_m2": 28.9}, "structure": {"cell": {"a": 12.199, "b": 3.59, "c": 6.163, "beta": 114.44}, "sites": [["Ir", "2a", 0, 0, 0], ["Ir", "4i", 0.2551, 0, 0.3049], ["Ge", "4i", 0.1574, 0, 0.843], ["Ge", "4i", 0.403, 0, 0.706]], "relaxed_in": "r²SCAN", "starting_structure": "a calculated one from the Alexandria database"}, "ground_state": {"method": "r²SCAN", "program": "dft", "energy_above_hull_meV_per_atom": 53, "magnetic_order": "none"}, "notes_on_the_results": {"notes": ["The plasma frequency is 5.85 eV along b, 3.52 at 7° from the normal to the ab plane and 2.88 at 7° from a, with a root mean square of 4.28.", "The resistivity times λ is 9.35 × 10⁻¹⁶ Ω m² along b, 19.5 at 11° from the normal to the ab plane and 28.9 at 11° from a, with a harmonic mean of 15.5."]}, "run_times": {"this_property": ["r²SCAN single point with band energies, 3 runs (7 atoms, 384 k-points): from 8 s (bands at 176 k-points) to 13 s (bands at 320 k-points) on 16 vCPUs (AMD EPYC), summing to 33 s.", "BoltzTraP2, band interpolation and Boltzmann transport, 2 runs (7 atoms, 3 bands): 5 s (176 irreducible k-points) and 5 s (437 irreducible k-points) on 4 vCPUs (AMD EPYC).", "Together these used 9.5 vCPU-minutes."]}}